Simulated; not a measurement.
{"formula": "Li15(NH)7(NH2)", "space_group": "Pc", "property": "Bader charges", "method": {"name": "r²SCAN, with Bader's analysis of the density", "program": "our DFT code", "known_error": "In our tests on over 100 crystals, our DFT code's and VASP's mean charges of an element differed by 0.01 e in the median, and by about 0.3 e at most, in perchlorates, where our DFT code's match a calculation with all the electrons."}, "notes": ["Sites are numbered by element in the order of the structure's list, and are given only where an element's atoms differ by 0.05 e or more.", "A Bader charge is not an oxidation state: in a salt it's usually smaller, and in an alloy it also counts how the atoms share the space.", "Our own script averages the atoms' charges, and gives any maximum of the density on a bond between two like atoms of a non-metal or metalloid to those atoms.", "The remaining notes are on the crystal's structure and ground state.", "The gap in r²SCAN is typically 20 to 30% too narrow, by our tests."], "values": {"mean_charges_e": {"Li": 0.87, "N": -1.88, "H": 0.23}, "charges_of_unlike_sites_e": {"N1": -1.93, "N2": -1.94, "N3": -1.93, "N4": -1.51, "N5": -1.94, "N6": -1.92, "N7": -1.92, "N8": -1.94, "H1": 0.21, "H2": 0.26, "H3": 0.2, "H4": 0.3, "H5": 0.2, "H6": 0.21, "H7": 0.21, "H8": 0.22, "H9": 0.22}, "mean_basin_volumes_Å3": {"Li": 3.2, "N": 20.9, "H": 4.3}}, "structure": {"cell": {"a": 7.054, "b": 10.162, "c": 7.055, "beta": 91.18}, "sites": [["Li", "2a", 0, 0.0951, 0], ["Li", "2a", 0.0524, 0.3658, 0.5038], ["Li", "2a", 0.0582, 0.1319, 0.5117], ["Li", "2a", 0.0974, 0.4043, 0.0101], ["Li", "2a", 0.3016, 0.1121, 0.7385], ["Li", "2a", 0.3041, 0.3899, 0.7199], ["Li", "2a", 0.3124, 0.3915, 0.2942], ["Li", "2a", 0.5464, 0.3901, 0.0206], ["Li", "2a", 0.5594, 0.1279, 0.496], ["Li", "2a", 0.561, 0.2535, 0.777], ["Li", "2a", 0.5685, 0.3796, 0.5019], ["Li", "2a", 0.5971, 0.0961, 0.0076], ["Li", "2a", 0.8064, 0.1162, 0.2715], ["Li", "2a", 0.8182, 0.115, 0.7308], ["Li", "2a", 0.8489, 0.3576, 0.7597], ["N", "2a", 0.0474, 0.0039, 0.7513], ["N", "2a", 0.0749, 0.494, 0.756], ["N", "2a", 0.3159, 0.2563, 0.5203], ["N", "2a", 0.3178, 0.2614, 0.9742], ["N", "2a", 0.5432, 0.4861, 0.7588], ["N", "2a", 0.57, 0.0141, 0.7499], ["N", "2a", 0.79, 0.233, 0.9763], ["N", "2a", 0.8055, 0.2437, 0.5185], ["H", "2a", 0.1535, 0.0654, 0.2515], ["H", "2a", 0.1881, 0.2377, 0.915], ["H", "2a", 0.3113, 0.2, 0.399], ["H", "2a", 0.3244, 0.1999, 0.0884], ["H", "2a", 0.4535, 0.0469, 0.2451], ["H", "2a", 0.6775, 0.4749, 0.261], ["H", "2a", 0.7926, 0.2948, 0.3928], ["H", "2a", 0.8258, 0.2956, 0.0856], ["H", "2a", 0.9527, 0.451, 0.2483]], "relaxed_in": "r²SCAN", "starting_structure": "a calculated one from the Materials Project"}, "ground_state": {"method": "r²SCAN", "program": "our DFT code", "energy_above_hull_meV_per_atom": 5, "magnetic_order": "none"}, "run_times": {"this_property": ["Our DFT code, r²SCAN single point with Bader charges (64 atoms, 72 k-points): 29 s on 16 vCPUs (Intel Xeon)."]}}